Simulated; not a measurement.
{"formula": "Sc5ZrAu4", "space_group": "P4/mmm", "property": "plasma frequency and Fermi velocity", "method": {"name": "r²SCAN", "program": "The DFT code and BoltzTraP2 26.3.1", "known_error": "In our tests on 28 metals, its plasma frequencies missed the measured ones by 13% in the median and were mostly too high, most of all in the magnets Fe and FeSn, at 1.7 and 2.6 times the measured."}, "notes": ["BoltzTraP2 interpolated the bands from 675 irreducible k-points. The sums over the Fermi surface are at 300 K, without spin–orbit coupling. The plasma frequency is Drude's, unscreened. All electrons are taken to have one mean free path λ, which isn't calculated. Correlations that make electrons heavier are left out."], "values": {"plasma_frequency_eV": 4.04, "rms_fermi_velocity_1e5_m_per_s": 4.12, "resistivity_times_mean_free_path_1e-16_ohm_m2": 13.5, "lowest_plasma_frequency_eV": 2.4, "highest_plasma_frequency_eV": 4.65, "resistivity_times_mean_free_path_along_best_axis_1e-16_ohm_m2": 10.6, "resistivity_times_mean_free_path_along_worst_axis_1e-16_ohm_m2": 30.0}, "structure": {"cell": {"a": 3.345, "c": 18.11}, "sites": [["Sc", "1a", 0, 0, 0], ["Sc", "2g", 0, 0, 0.19], ["Sc", "2g", 0, 0, 0.3801], ["Zr", "1d", 0.5, 0.5, 0.5], ["Au", "2h", 0.5, 0.5, 0.0949], ["Au", "2h", 0.5, 0.5, 0.2862]], "relaxed_in": "r²SCAN", "starting_structure": "a calculated one from the Alexandria database"}, "ground_state": {"method": "r²SCAN", "program": "dft", "energy_above_hull_meV_per_atom": 60, "magnetic_order": "none"}, "notes_on_the_results": {"notes": ["The plasma frequency is 4.65 eV in the ab plane and 2.40 along c, with a root mean square of 4.04. On their own k-mesh, these sums have 0.74 states per eV and atom at the Fermi level.", "The resistivity times λ is 10.6 × 10⁻¹⁶ Ω m² in the ab plane and 30.0 along c, with a harmonic mean of 13.5."]}, "run_times": {"this_property": ["r²SCAN single point with band energies (10 atoms, 288 k-points, bands at 56 k-points): 26 s on 4 vCPUs (AMD EPYC).", "r²SCAN single point with band energies, 6 runs (10 atoms, 288 k-points): from 11 s (bands at 126 k-points) to 25 s (bands at 320 k-points) on 16 vCPUs (AMD EPYC), summing to 2.0 min.", "BoltzTraP2, band interpolation and Boltzmann transport, 4 runs (10 atoms, 9 bands): from 5 s (56 irreducible k-points) to 8 s (675 irreducible k-points) on 4 vCPUs (AMD EPYC), summing to 25 s.", "Together these used 36 vCPU-minutes."]}}